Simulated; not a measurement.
{"formula": "Y3Fe2Ir4", "space_group": "P-1", "property": "Bader charges", "method": {"name": "r²SCAN, with Bader's analysis of the density", "program": "our DFT code", "known_error": "In our tests on over 100 crystals, our DFT code's and VASP's mean charges of an element differed by 0.01 e in the median, and by about 0.3 e at most, in perchlorates, where our DFT code's match a calculation with all the electrons."}, "notes": ["Sites are numbered by element in the order of the structure's list, and are given only where an element's atoms differ by 0.05 e or more.", "A Bader charge is not an oxidation state: in a salt it's usually smaller, and in an alloy it also counts how the atoms share the space.", "Our own script averages the atoms' charges, and gives any maximum of the density on a bond between two like atoms of a non-metal or metalloid to those atoms.", "Electrons between the atoms, as in an electride, count as an atom's unless the density has a maximum there.", "The values leave out spin–orbit coupling.", "The remaining notes are on the crystal's structure and ground state.", "r²SCAN puts the magnetic metals Cr, Fe and Co too low in energy beside many of their compounds, so one that has been made can seem unstable, most of all where that element is among its competing phases.", "r²SCAN can give a metal moments that are too large, or that the real one lacks, and can choose the wrong order."], "caution": "The crystal's structure or ground state is in some doubt; see the notes after the results.", "structure": {"cell": {"a": 5.121, "b": 5.171, "c": 13.26, "alpha": 86.78, "beta": 88.28, "gamma": 63.65}, "sites": [["Y", "2i", 0.1514, 0.1726, 0.2108], ["Y", "2i", 0.1658, 0.1716, 0.458], ["Y", "2i", 0.4906, 0.5072, 0.126], ["Fe", "1a", 0, 0, 0], ["Fe", "1d", 0.5, 0, 0], ["Fe", "2i", 0.3452, 0.3282, 0.6664], ["Ir", "1c", 0, 0.5, 0], ["Ir", "1h", 0.5, 0.5, 0.5], ["Ir", "2i", 0.1558, 0.6732, 0.3315], ["Ir", "2i", 0.1914, 0.1504, 0.8361], ["Ir", "2i", 0.3424, 0.8277, 0.6672]], "relaxed_in": "r²SCAN", "starting_structure": "a guess, made by putting other elements into another crystal's structure, and relaxing or resizing it with learned potentials"}, "values": {"mean_charges_e": {"Y": 1.65, "Fe": 0.18, "Ir": -1.33}, "charges_of_unlike_sites_e": {"Fe1": 0.09, "Fe2": 0.0, "Fe3": 0.32, "Ir1": -1.59, "Ir2": -1.26, "Ir3": -1.23, "Ir4": -1.42, "Ir5": -1.25}, "mean_basin_volumes_Å3": {"Y": 14.1, "Fe": 13.3, "Ir": 22.0}}, "ground_state": {"method": "r²SCAN", "program": "our DFT code", "energy_above_hull_meV_per_atom": 5, "magnetic_order": "ferrimagnetic", "kind_of_order_is_decided_in_this_method": false}, "notes_on_the_results": {"notes": ["The remaining notes are on the crystal's structure and ground state.", "The magnetic order is undecided, since the lowest states are too close to rank with confidence."]}, "run_times": {"this_property": ["Our DFT code, r²SCAN single point with Bader charges (18 atoms, 288 k-points, spin-polarised): 2.9 min on 16 vCPUs (AMD EPYC)."]}}